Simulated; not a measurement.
{"formula": "CdFe2I2Br6", "space_group": "P-3", "property": "relaxed structure and formation energy", "method": {"name": "r²SCAN+U+rVV10 (U = 2.5 eV on Fe)", "program": "dft", "known_error": "On oxides and halides with a U in our tests, it missed measured formation enthalpies by 0.03 eV per atom and volumes by 2% on average. Its competing phases and elements may have used any of our builds. Put on one zero, their energies agreed within 0.13 meV per atom in nine of ten, but about one magnetic run in fifty ended in another state."}, "notes": ["A learned potential took the relaxation's first steps, and DFT finished it. No distortion of lower symmetry was looked for, except any that an order of spins or orbitals brings, so the crystal may be unstable against one.", "The values with spin–orbit coupling rest on a further run, with no atom moved and the spins started along c. All the others leave it out.", "The hull is built from a list of measured and predicted phases of these elements, in the same method. Most of those were relaxed by a learned potential and then loosely by DFT, which in a few left the potential's cell as it was.", "The energies of the metals with a U, and of O₂, F₂ and Cl₂, each have a shift that is fitted to measured formation enthalpies.", "Our list of phases has no other structure of this formula, so none was compared.", "In our tests on five chlorides and bromides, the gap in r²SCAN with a U was up to 1.5 eV too narrow.", "r²SCAN+U+rVV10 can choose the wrong magnetic order, or give one to a crystal that really has none."], "values": {"formation_energy_eV_per_atom": -0.593, "energy_above_hull_meV_per_atom": 150, "band_gap_eV": 1.31, "gap_is_direct": false, "least_direct_gap_eV": 1.33, "density_g_per_cm3": 4.1, "volume_Å3_per_atom": 35.23, "magnetic_order": "antiferromagnetic", "kind_of_order_is_decided_in_this_method": true, "net_moment_μB_per_formula_unit": 0.0, "formation_energy_with_spin_orbit_eV_per_atom": -0.589, "band_gap_with_spin_orbit_eV": 1.25, "dimensions_of_bonding": 2, "is_polar": false, "nearest_neighbours_Å": {"Fe–Br": 2.4, "Fe–I": 2.48, "Cd–Br": 2.78}, "neighbours": {"Cd": "6 Br at 2.78 Å [CdBr₆ octahedron]", "Fe": "3 Br at 2.40 Å and 1 I at 2.48 Å [FeBr₃I tetrahedron]", "I": "1 Fe at 2.48 Å", "Br": "1 Fe at 2.40 Å and 1 Cd at 2.78 Å (Fe–Br–Cd 122°)"}, "lowest_mixture_of_other_formulas": [{"formula": "FeBr2", "space_group": "P-3m1", "share_of_atoms": 0.545, "formation_energy_eV_per_atom": -0.838, "structure_is_from": "the Materials Project"}, {"formula": "CdBr2", "space_group": "P6_3mc", "share_of_atoms": 0.273, "formation_energy_eV_per_atom": -1.048, "structure_is_from": "the Materials Project"}, {"formula": "I2", "share_of_atoms": 0.182}], "energy_above_that_mixture_meV_per_atom": 150}, "structure": {"cell": {"a": 6.735, "c": 9.867}, "sites": [["Cd", "1a", 0, 0, 0], ["Fe", "2d", "1/3", "2/3", 0.2372], ["I", "2d", "1/3", "2/3", 0.4885], ["Br", "6g", -0.0093, 0.3311, 0.1636]], "relaxed_in": "r²SCAN+U+rVV10 (U = 2.5 eV on Fe)", "before_relaxation": {"source": "a calculated one from the Alexandria database", "space_group": "P-3", "cell": {"a": 6.866, "c": 10.807}, "sites": [["Cd", "1a", 0, 0, 0], ["Fe", "2d", "1/3", "2/3", 0.2207], ["I", "2d", "1/3", "2/3", 0.4513], ["Br", "6g", 0.0011, 0.3335, 0.154]]}}, "notes_on_the_results": {"notes": ["Through its 6 Br, Cd shares corners with 6 Fe. Through its 1 I and 3 Br, Fe shares corners with 3 Cd.", "The strongest bonds, judged by their lengths, form layers, and the shortest contact between those is I–I at 3.89 Å.", "The formation energy is relative to hcp Cd, Fe's fitted energy, solid I₂ and solid Br₂.", "Occupations of the d shells' natural orbitals, out of 1 for each spin, with U = 2.5 eV on Fe: Fe, majority 1.00 × 5 and minority 0.30 × 2, 0.27, 0.12 × 2.", "The band gap is indirect, from a point near k = (0.67, −0.33, 0.17) to a point near k = (0.36, −0.2, 0.07). At their nearest, the two edges' k-points lie 0.29 Å⁻¹ apart. The least direct gap lies at a point near k = (0.67, −0.33, 0.25). Here k is in the reciprocal axes of the conventional cell."]}, "run_times": {"relaxation_and_ground_state": ["The learned potential PET-OMat, first guess at the structure, which DFT may not use (11 atoms): 11 s on 4 vCPUs (AMD EPYC).", "r²SCAN+U+rVV10 single point, 9 runs (spin-polarised): from 9 s (11 atoms, 18 k-points, light settings) to 38 s (11 atoms, 48 k-points, light settings) on 4 vCPUs (Intel Xeon), summing to 2.8 min.", "r²SCAN+U+rVV10 single point, 8 runs (spin-polarised, light settings): from 8 s (22 atoms, 36 k-points) to 18 s (22 atoms, 16 k-points) on 16 vCPUs, summing to 92 s.", "r²SCAN+U+rVV10 relaxation, 4 runs (11 atoms, spin-polarised): from 6 s (24 k-points, 2 steps) to 51 s (150 k-points, 4 steps) on 16 vCPUs, summing to 1.8 min.", "r²SCAN+U+rVV10 single point (11 atoms, 18 k-points, light settings): 16 s on 4 vCPUs (Intel Xeon).", "r²SCAN+U+rVV10 single point with band energies, 2 runs (11 atoms, 150 k-points, spin-polarised): 32 s (bands at 32 k-points) and 32 s (bands at 23 k-points) on 16 vCPUs (Intel Xeon).", "r²SCAN+U+rVV10 single point with band energies (11 atoms, 18 k-points, bands at 11 k-points, spin-polarised): 49 s on 4 vCPUs (Intel Xeon).", "r²SCAN+U+rVV10+SOC single point with band energies (11 atoms, 18 k-points, bands at 11 k-points): 15 s on 16 vCPUs (AMD EPYC).", "Together these used 90 vCPU-minutes."]}}